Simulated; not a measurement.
{"formula": "C2H6ClCuN7", "space_group": "P2_1/c", "property": "effective masses", "method": {"name": "r²SCAN+rVV10 without spin–orbit coupling or phonons, as the bare bands' conductivity masses, averaged over each edge's carriers at 300 K", "program": "The DFT code and BoltzTraP2 26.3.1"}, "notes": ["A carrier's mass is the harmonic mean over directions.", "The distance to the next band is the least at one k-point, among the states within 0.1 eV of the edge.", "The moments are held in their order, which a real crystal may have lost at 300 K. Another order, even of nearly the same energy, can halve or double a heavy mass.", "Values are capped at 50 mₑ. A heavier mass is only rough, and the interpolation's noise can make it far too light.", "The remaining notes are on the crystal's structure and ground state.", "r²SCAN makes azides too stable beside N₂. So an azide can seem stable though the real one would release energy by giving off N₂.", "Without a U, the gap in r²SCAN+rVV10 of a compound with moments on an open d shell can be several times too narrow.", "r²SCAN+rVV10 can choose the wrong magnetic order, or give one to a crystal that really has none."], "caution": "Some of these results are doubtful; see the notes after them.", "structure": {"cell": {"a": 5.421, "b": 11.106, "c": 12.211, "beta": 107.19}, "sites": [["Cu", "4e", 0.2469, 0.0697, 0.0067], ["C", "4e", 0.2141, 0.1317, 0.5433], ["C", "4e", 0.4261, 0.1799, 0.4994], ["N", "4e", 0.1244, 0.5613, 0.5928], ["N", "4e", 0.1712, 0.5422, 0.6946], ["N", "4e", 0.2205, 0.5253, 0.7911], ["N", "4e", 0.2504, 0.6671, 0.2114], ["N", "4e", 0.3423, 0.2127, 0.9272], ["N", "4e", 0.3265, 0.6139, 0.2962], ["N", "4e", 0.3987, 0.5583, 0.3837], ["H", "4e", 0.0379, 0.1145, 0.4741], ["H", "4e", 0.1914, 0.235, 0.8577], ["H", "4e", 0.2763, 0.0513, 0.5951], ["H", "4e", 0.4035, 0.7026, 0.9304], ["H", "4e", 0.4899, 0.1855, 0.897], ["H", "4e", 0.4791, 0.1082, 0.4491], ["Cl", "4e", 0.1254, 0.2394, 0.6367]], "relaxed_in": "r²SCAN+rVV10", "starting_structure": "a measured one from the Crystallography Open Database"}, "values": {"electron_mass_mₑ": 36, "electron_masses_by_direction_mₑ": {"at 22° from [101]": 21, "along b": 30, "at 21° from [10−1]": "over 50"}, "electron_density_of_states_mass_mₑ": 12, "effective_density_of_conduction_states_at_300_K_per_cm3": 1.1e+21, "distance_to_the_next_conduction_band_of_its_spin_eV": 0.0, "hole_mass_mₑ": 23, "hole_masses_by_direction_mₑ": {"along b": 20, "at 6° from the normal to the ab plane": 22, "at 6° from a": 30}, "hole_density_of_states_mass_mₑ": 8.5, "effective_density_of_valence_states_at_300_K_per_cm3": 6.2e+20, "distance_to_the_next_valence_band_of_its_spin_eV": 0.0}, "ground_state": {"method": "r²SCAN+rVV10", "program": "dft", "energy_above_hull_meV_per_atom": 399, "magnetic_order": "antiferromagnetic"}, "notes_on_the_results": {"notes": ["Electrons: 20.9 mₑ at 22° from [101], 29.8 along b and 550 at 21° from [10−1], with a harmonic mean of 36.0. Their density-of-states mass, with all bands and valleys, is 12.3 mₑ. At the edge's own wavevector, the next band of its spin lies 0.06 eV higher. Among the states within 0.1 eV of the edge, that vertical distance falls to zero.", "The gap of these bands, 1.12 eV, is well under HSE06's, 2.74, but HSE06 can overstate the gaps of such compounds, so either may be the nearer.", "The magnetic cell is twice as large as the crystal's primitive cell. That folds the bands, so the next band can be the same one, brought from another wavevector.", "The remaining notes are on the crystal's structure and ground state.", "Its volume ends 8% smaller than in the measured structure from which it began. The calculation leaves out thermal and zero-point expansion."], "on_the_method": {"known_error": "We have no test on magnets or on bands as narrow as its electrons' and holes', whose masses depend strongly on the functional, and whose real carriers often hop as small polarons."}}, "run_times": {"this_property": ["r²SCAN+rVV10 single point with band energies, 6 runs (136 atoms, 36 k-points, spin-polarised): from 91 s (bands at 17 k-points) to 8.7 min (bands at 160 k-points) on 16 vCPUs (AMD EPYC), summing to 34 min.", "BoltzTraP2, band interpolation and Boltzmann transport (136 atoms, 16 bands, 63 irreducible k-points): 3 s on 4 vCPUs (AMD EPYC).", "Together these used 8.9 vCPU-hours."]}}